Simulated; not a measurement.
{"formula": "Au7Zn3Ga", "space_group": "C2/m", "property": "plasma frequency and Fermi velocity", "method": {"name": "r²SCAN", "program": "The DFT code and BoltzTraP2 26.3.1", "known_error": "In our tests on 28 metals, its plasma frequencies missed the measured ones by 13% in the median and were mostly too high, most of all in the magnets Fe and FeSn, at 1.7 and 2.6 times the measured."}, "notes": ["BoltzTraP2 interpolated the bands from 2414 irreducible k-points. The sums over the Fermi surface are at 300 K, without spin–orbit coupling. The plasma frequency is Drude's, unscreened. All electrons are taken to have one mean free path λ, which isn't calculated. Correlations that make electrons heavier are left out.", "The remaining notes are on the crystal's structure and ground state.", "The crystal's structure is within 0.1 Å of space group Immm."], "values": {"plasma_frequency_eV": 6.38, "rms_fermi_velocity_1e5_m_per_s": 10.3, "resistivity_times_mean_free_path_1e-16_ohm_m2": 12.9, "lowest_plasma_frequency_eV": 5.9, "highest_plasma_frequency_eV": 7.2, "resistivity_times_mean_free_path_along_best_axis_1e-16_ohm_m2": 10.4, "resistivity_times_mean_free_path_along_worst_axis_1e-16_ohm_m2": 14.8}, "structure": {"cell": {"a": 9.432, "b": 9.703, "c": 4.919, "beta": 120.98}, "sites": [["Au", "2a", 0, 0, 0], ["Au", "4i", 0.3203, 0, 0.8234], ["Au", "8j", 0.1741, 0.2773, 0.6747], ["Zn", "2d", 0, 0.5, 0.5], ["Zn", "4g", 0, 0.2688, 0], ["Ga", "2c", 0, 0, 0.5]], "relaxed_in": "r²SCAN", "starting_structure": "a calculated one from the Alexandria database"}, "ground_state": {"method": "r²SCAN", "program": "dft", "energy_above_hull_meV_per_atom": 87, "magnetic_order": "none"}, "notes_on_the_results": {"notes": ["The plasma frequency is 7.20 eV along c, 5.97 normal to the bc plane and 5.90 along b, with a root mean square of 6.38. On their own k-mesh, these sums have 0.26 states per eV and atom at the Fermi level.", "The resistivity times λ is 10.4 × 10⁻¹⁶ Ω m² along c, 14.5 normal to the bc plane and 14.8 along b, with a harmonic mean of 12.9."]}, "run_times": {"this_property": ["r²SCAN single point with band energies, 9 runs (11 atoms, 245 k-points): from 16 s (bands at 320 k-points) to 58 s (bands at 804 k-points) on 16 vCPUs, summing to 5.4 min.", "BoltzTraP2, band interpolation and Boltzmann transport, 4 runs (11 atoms): from 11 s (5 bands, 110 irreducible k-points) to 34 s (6 bands, 2,414 irreducible k-points) on 4 vCPUs (Intel Xeon), summing to 76 s.", "Together these used 91 vCPU-minutes."]}}